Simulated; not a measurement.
{"formula": "CuPN2", "space_group": "I-42d", "property": "point defect", "of": {"defect": "N vacancy"}, "method": {"name": "r²SCAN supercell at one k-point, searched from several starting structures in PBEsol, corrected for its size, and set against HSE06's band edges", "program": "VASP 6.6.1, with our DFT code for the band edges and the permittivity, and pydefect 0.10.1 for the correction", "known_error": "Seven anion vacancies' levels were 0.6 eV from measured ones on average; formation energies were 0.5 eV off for Schottky and Frenkel pairs, nearly all in halides, and a like calculation of neutral oxygen vacancies was 0.8 eV off."}, "notes": ["Charges from +3 to −3 were calculated, in a supercell of 96 atoms whose images lie 9.9 Å apart. There, at one mean-value k-point, away from Γ, VASP relaxed 18 defect structures with PBEsol, and then, with r²SCAN, the best at each charge that the defect held. A relaxation stops, often at its first step in the second functional, once it is predicted to gain under 4 meV more in the first or 8 meV in the second, and that gain is counted. One that runs out of steps may have up to 50 meV left. The size correction (after Kumagai and Oba) uses a static permittivity of 10.3 to 10.4 by axis.", "Aligned by the mean electrostatic potential, HSE06's valence-band top lies 1.15 eV below r²SCAN's, and its conduction-band bottom 0.01 eV below r²SCAN's, whose gap is 2.14 eV with the supercell's settings. Unless it is said below, a deep level stays put while those edges move, so its depth changes by that edge's shift.", "The remaining notes are on the crystal's structure and ground state.", "The gap in r²SCAN is typically 20 to 30% too narrow, by our tests."], "caution": "Some of these results are doubtful; see the notes after them.", "structure": {"cell": {"a": 4.461, "c": 7.692}, "sites": [["Cu", "4a", 0, 0, 0], ["P", "4b", 0, 0, 0.5], ["N", "8d", 0.3341, 0.25, 0.125]], "relaxed_in": "r²SCAN", "starting_structure": "a calculated one from the Materials Project"}, "values": {"host_band_gap_eV": 3.29, "stable_charges": null, "transition_levels": [{"charges": "0/-1", "above_valence_band_eV": null, "below_conduction_band_eV": null}], "formation_energy_with_fermi_level_at_valence_band_top_eV": {"0": null, "-1": 4.41, "-2": 8.15}, "formation_energy_with_fermi_level_in_mid_gap_eV": null, "growth_for_these_energies": {"chemical_potentials_from_elements_at_0_K_eV": {"N": 0.0}, "in_equilibrium_with": ["the phases into which the crystal would decompose, in its place", "elemental Cu", "solid P₃N₅ from the Materials Project"]}, "unpaired_electrons": {"0": 1, "-1": 0}}, "ground_state": {"method": "r²SCAN", "program": "our DFT code", "energy_above_hull_meV_per_atom": 16, "magnetic_order": "none"}, "notes_on_the_results": {"notes": ["At a charge of 0, with one unpaired electron and 49% of the atoms' spin on three Cu and two P, its 2 nearest P (at first 1.65 Å away) move about 0.05 Å outwards. At a charge of −1, its 2 nearest P (at first 1.65 Å away) move about 0.05 Å outwards.", "By these energies the crystal can't form from N₂ at 1000 K and 1 bar (−1.03 eV for N), so, of the growths that its competing phases allow, the one that needs the least of that gas is taken, whether or not it is the best. These energies put the crystal 14 meV per atom above its competing phases of other formulas, which is within the functional's error, so it is taken as level with them, which narrows the chemical potentials' range or fixes them.", "The following capture's numbers are only for information, and aren't settled, since the energy of one of its two charges isn't. At a charge of −1 the defect can capture a hole from the valence-band top, which frees 1.97 eV. The energy that the atoms then give to phonons is uncertain, since before they move the captured carrier may lie partly in a band, so it isn't given, and nor is what follows from it. Any error in HSE06's gap passes into these energies.", "This method gives each carrier all of its band edge's move from r²SCAN to HSE06, or none of it, though a carrier may really take a part. Carriers that several atoms near the defect share are given none, which may leave the calculated state too low at a charge of 0. Carriers in a wide orbital are given all of it, which raises the calculated state by 2.3 eV at a charge of +1, and may be too much. So the energy at a charge of +1 or 0 turns on that, and isn't settled. That leaves the list of stable charges, the formation energy in mid-gap and the level (0/−1) unsettled.", "The charge +1 would be stable if its energy weren't taken to move with the valence-band top from r²SCAN to HSE06. In our runs HSE06 gave about two thirds of such defects a positive charge, so any level near that band may be wrong, and +1 may be stable.", "These numbers aren't settled, and are only for information. The charges that came out stable are 0 and −1. With the Fermi level at the valence-band top, the formation energy came out at 3.44 eV at a charge of +1 and 2.44 eV at 0. Counted from the valence-band top, the runs put the level (0/−1) at 1.97 eV. In mid-gap the formation energy came out at 2.44 eV.", "With the Fermi level at the valence-band top, the formation energy is 12.25 eV at a charge of −3. By these runs that charge is never stable, and in a larger cell the defect may not keep it.", "HSE06 often makes so wide a gap too narrow, by a few tenths of an eV or, in the widest, by over 2 eV, so levels may lie further from one edge or both than is given, and one just inside the true gap may be missed. The edges' error also passes into the formation energies of charged states, and of those with a shallow or localised carrier."]}, "run_times": {"this_property": ["Our DFT code, r²SCAN single point (8 atoms, 5×5×5 k-mesh): 5 s on 4 vCPUs (AMD EPYC).", "Our DFT code, HSE06 single point with band energies (8 atoms, 5×5×5 k-mesh, bands at 2 k-points): 12 s on 16 vCPUs (AMD EPYC).", "Our DFT code, r²SCAN single point with band energies (8 atoms, 245 k-points, bands at 4 k-points): 7 s on 4 vCPUs (AMD EPYC).", "Our DFT code, r²SCAN DFPT Γ-point phonons, permittivity and Born charges with their ground state (8 atoms, 200 k-points, further k-points of its own for the field's response): 14 s on 16 vCPUs (AMD EPYC).", "pydefect, finite-size charge corrections, 20 runs: 2 to 3 s each on 4 vCPUs (AMD EPYC), summing to 50 s.", "Its runs, timed or not, include those on the perfect crystal, and any on an element, but not those behind its hull of competing phases."]}}